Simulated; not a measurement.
{"material": "amorphous SiO₂/largely crystalline HfO₂ with an oxide layer of 50% Li and 50% Ta", "family": "dipole layers between amorphous silica and largely crystalline hafnia", "design": {"dopant": "Li", "codopant": "Ta", "share": 50}, "added_cations_1e14_per_cm2": {"Li": 3.63, "Ta": 3.63}, "method": "Learned potentials made this structure. NEP89 quenched the two films, and PET-MAD relaxed them, and then, with every mass set to 25 u, melted the middle of the stack at 5000 K, held it at 3200 K for 4.5 ps, cooled it to 1400 K in 9 ps and then to 100 K, and relaxed it. r²SCAN at 500 eV (PAW, Γ point, dipole correction) then relaxed it for up to 12 steps, towards 0.12 eV/Å. Atoms tagged 0 stayed where the potentials put them, and those tagged 2 moved as one body. The undoped stacks' and crystalline oxides' values were calculated beforehand in the DFT code, with the same PAW files. A threshold shift is the vacuum step of a blank, which is the same stack with a layer of HfO₂, less this stack's.", "check_against_measurements": "This method missed its check: for six elements, differences between mean shifts were 0.32 V off, where 0.25 was allowed and predicting no change gives 0.44. That supports a large change's direction, and not its size. The other quantities are unchecked. No measured shift was compared for Li.", "limits": "There is no silicon channel, gate metal or fixed charge, and the layer was put at the interface by hand. The potentials have no explicit long-range electrostatics. PET-MAD's energies favour large dipoles more than r²SCAN's do, so it probably exaggerates differences between layers. The slab's free faces can set its gap. The melt's height is fixed by an assumed volume for each oxide, which the added thickness mostly repeats.", "note": "This is one small glass. Its step scatters from glass to glass by 0.6 to 1.2 V, depending on the layer, so only the mean of many is a prediction. A state's shares are as the DFT code divides it among the atoms, and another division would give other shares.", "zero_of_the_shifts": "The blank only adds HfO₂ to HfO₂, which should shift nothing, yet its vacuum step lies 0.26 ± 0.05 V from that of the stack with no layer, for an unknown cause. So the zero of these shifts is unsure by about that much, and those from the blank were mostly more negative than the measured ones.", "threshold_shift_of_all_cells_V": {"mean": -0.584, "standard_error": 0.069, "cells": 128, "mean_from_the_stack_with_no_layer": -0.319}, "r2SCAN": {"vacuum_step_hafnia_less_silica_eV": -1.871, "slab_gap_eV": 3.49, "highest_filled_state_shares": {"Si": 0.04, "O": 0.93, "Hf": 0.0, "Ta": 0.0, "Li": 0.03}, "lowest_empty_state_shares": {"Si": 0.0, "O": 0.38, "Hf": 0.16, "Ta": 0.46, "Li": 0.0}, "threshold_shift_V": -0.211, "largest_force_left_eV_per_angstrom": 0.115, "dopants": {"Li": {"effective_coordination_number": 2.8, "oxygen_bond_angstrom": 1.903, "share_of_its_oxygens_on_Si": 0.6, "share_of_its_oxygens_on_Hf": 0.4}, "Ta": {"effective_coordination_number": 5.61, "oxygen_bond_angstrom": 1.986, "share_of_its_oxygens_on_Si": 0.24, "share_of_its_oxygens_on_Hf": 0.71}}, "Si_O_Si_bridges": 43, "oxygens_on_one_Si": 10, "O_O_bonds": 0}, "structure_from_the_learned_potentials": {"cell_angstrom": [10.5, 10.5, 28.0], "elements": "Si Si Si O O Si O Si O O O O O Si O Si O Si O O O Si O O Si O O O O O Si Si Si O Si Si O Si O O O O Si O Si O O O O O Si Si O O O Si Si O O O Si O O Si O O O O O O O O Hf O O O Hf O O O O O O O O O O O Hf Hf O O O O Hf O Hf Hf Hf Hf Hf O O O O Hf O Hf O Hf Hf O O O O Hf O O Hf O Hf Hf Hf O O Hf Hf O Hf Hf O O O O Hf O O O O O O O O O O O O Ta Ta Li Li Li O O O O Ta O O O Ta O O Li", "tags": "10000010011110101010001000001111110011000001101000111111111011110110100012221221221222211111122111212121121212221121112221122111221221211122122111111111111111111111", "positions_angstrom": [[4.783, 5.984, 11.696], [4.351, 6.326, 8.599], [2.448, 8.462, 7.75], [2.838, 4.144, 5.91], [7.627, 9.33, 5.052], [5.653, 1.527, 7.499], [5.185, 0.733, 8.794], [7.677, 0.293, 5.746], [6.146, 0.677, 6.18], [2.82, 9.886, 17.314], [4.911, 7.49, 12.348], [4.122, 6.196, 10.22], [9.698, 10.337, 13.974], [7.079, 5.138, 5.852], [6.998, 8.742, 11.379], [1.261, 4.443, 6.16], [2.212, 4.161, 10.254], [0.442, 7.311, 6.101], [4.594, 9.2, 10.364], [1.574, 8.473, 6.366], [0.241, 3.421, 5.358], [9.214, 2.897, 5.675], [7.873, 3.451, 10.768], [8.537, 1.519, 5.016], [8.112, 7.9, 5.682], [5.745, 7.101, 8.44], [7.882, 7.853, 7.303], [10.353, 6.924, 7.551], [10.25, 3.569, 9.923], [9.165, 10.118, 11.409], [0.086, 7.41, 9.092], [8.641, 8.63, 11.224], [7.716, 5.048, 11.03], [0.45, 6.05, 9.875], [7.291, 6.694, 8.292], [4.309, 4.074, 6.588], [5.214, 8.414, 15.645], [5.398, 8.934, 11.739], [3.362, 9.729, 8.098], [4.557, 2.524, 6.901], [8.149, 4.062, 5.291], [8.451, 0.153, 7.164], [8.473, 1.536, 8.033], [9.316, 8.167, 9.797], [3.97, 10.404, 9.445], [7.405, 5.312, 7.444], [1.382, 8.39, 9.006], [3.285, 7.091, 7.664], [7.002, 2.208, 8.102], [9.685, 7.836, 5.248], [10.073, 0.376, 12.472], [9.24, 2.561, 10.608], [7.823, 6.098, 9.756], [3.927, 4.903, 12.618], [8.827, 5.292, 12.199], [9.73, 6.327, 13.055], [5.243, 0.888, 13.862], [8.982, 1.36, 9.545], [4.911, 2.403, 13.349], [4.376, 4.826, 8.023], [3.92, 3.691, 13.803], [6.247, 5.312, 11.638], [4.83, 10.221, 12.696], [0.932, 4.536, 9.414], [0.984, 4.418, 7.779], [3.038, 0.845, 10.294], [7.864, 8.527, 15.852], [9.368, 2.627, 7.273], [7.658, 0.356, 17.013], [7.318, 6.586, 5.118], [1.026, 5.926, 5.522], [5.529, 4.662, 5.663], [1.362, 9.915, 18.825], [3.869, 6.474, 21.162], [6.357, 1.227, 22.921], [3.87, 9.973, 21.163], [6.633, 3.009, 18.888], [6.399, 6.474, 20.964], [1.152, 6.47, 20.985], [2.593, 4.736, 18.657], [6.356, 4.725, 22.918], [3.557, 1.22, 22.982], [7.923, 1.341, 19.234], [8.796, 8.222, 22.984], [1.111, 4.72, 22.941], [6.356, 8.23, 22.914], [9.126, 2.967, 21.17], [5.225, 6.326, 17.271], [6.822, 10.184, 18.96], [4.023, 8.177, 17.474], [7.983, 6.312, 17.322], [2.545, 6.784, 16.83], [4.308, 4.396, 15.206], [6.398, 9.981, 20.96], [2.408, 6.471, 22.564], [2.422, 3.064, 13.835], [1.432, 6.502, 18.777], [9.205, 4.742, 17.864], [10.244, 1.218, 21.464], [1.266, 2.707, 15.514], [7.649, 9.972, 22.549], [5.281, 1.232, 19.283], [1.153, 9.972, 20.984], [1.961, 8.07, 14.286], [5.221, 2.917, 17.395], [2.408, 2.969, 22.564], [5.194, 8.066, 19.251], [10.241, 4.718, 21.467], [5.276, 4.714, 19.247], [7.649, 6.471, 22.551], [2.408, 9.971, 22.565], [9.126, 9.97, 21.168], [9.547, 6.39, 14.691], [2.542, 8.161, 19.058], [6.401, 2.97, 20.962], [1.526, 2.964, 18.919], [2.581, 1.204, 19.016], [7.752, 8.399, 18.77], [7.649, 2.968, 22.55], [3.556, 8.221, 22.981], [4.988, 4.723, 21.445], [4.109, 4.602, 17.219], [6.561, 6.463, 18.862], [1.153, 2.965, 20.982], [3.872, 2.972, 21.166], [9.249, 8.084, 17.35], [4.03, 1.116, 17.498], [1.247, 4.749, 15.499], [4.986, 8.225, 21.443], [4.989, 1.223, 21.444], [1.795, 0.661, 15.207], [1.112, 8.222, 22.942], [8.795, 4.718, 22.982], [0.014, 8.11, 19.206], [10.242, 8.221, 21.466], [7.802, 4.74, 19.291], [0.056, 1.374, 19.238], [0.015, 6.347, 17.234], [1.113, 1.223, 22.941], [8.799, 1.218, 22.983], [9.959, 1.689, 15.791], [9.126, 6.47, 21.172], [3.555, 4.722, 22.979], [4.688, 0.716, 15.395], [0.162, 3.181, 17.459], [1.138, 10.362, 12.595], [9.292, 7.759, 12.418], [9.315, 1.412, 17.526], [6.504, 9.798, 15.759], [1.95, 4.846, 12.051], [3.1, 2.639, 10.144], [6.579, 6.931, 15.804], [5.406, 9.966, 17.508], [2.694, 2.711, 16.956], [0.19, 8.448, 15.863], [8.11, 3.078, 17.379], [0.984, 6.586, 15.217], [6.766, 0.329, 14.149], [0.073, 4.799, 19.383], [0.826, 6.022, 13.142], [0.947, 9.696, 14.536], [10.101, 10.079, 17.662], [9.851, 1.935, 12.009], [2.822, 0.171, 11.943]]}, "structure_after_r2SCAN": {"cell_angstrom": [10.5, 10.5, 28.0], "elements": "Si Si Si O O Si O Si O O O O O Si O Si O Si O O O Si O O Si O O O O O Si Si Si O Si Si O Si O O O O Si O Si O O O O O Si Si O O O Si Si O O O Si O O Si O O O O O O O O Hf O O O Hf O O O O O O O O O O O Hf Hf O O O O Hf O Hf Hf Hf Hf Hf O O O O Hf O Hf O Hf Hf O O O O Hf O O Hf O Hf Hf Hf O O Hf Hf O Hf Hf O O O O Hf O O O O O O O O O O O O Ta Ta Li Li Li O O O O Ta O O O Ta O O Li", "tags": "10000010011110101010001000001111110011000001101000111111111011110110100012221221221222211111122111212121121212221121112221122111221221211122122111111111111111111111", "positions_angstrom": [[4.844, 6.154, 11.634], [4.351, 6.326, 8.599], [2.448, 8.462, 7.75], [2.838, 4.144, 5.91], [7.627, 9.33, 5.052], [5.653, 1.527, 7.499], [5.239, 0.689, 8.778], [7.677, 0.293, 5.746], [6.146, 0.677, 6.18], [3.04, 10.114, 16.956], [4.976, 7.632, 12.318], [4.112, 6.302, 10.201], [9.86, 10.401, 13.883], [7.079, 5.138, 5.852], [6.97, 8.886, 11.209], [1.261, 4.443, 6.16], [2.22, 4.241, 10.198], [0.442, 7.311, 6.101], [4.479, 9.239, 10.342], [1.574, 8.473, 6.366], [0.241, 3.421, 5.358], [9.214, 2.897, 5.675], [7.839, 3.508, 10.761], [8.537, 1.519, 5.016], [8.112, 7.9, 5.682], [5.745, 7.101, 8.44], [7.882, 7.853, 7.303], [10.353, 6.924, 7.551], [10.219, 3.646, 9.914], [9.157, 10.196, 11.367], [0.082, 7.448, 9.075], [8.608, 8.729, 11.132], [7.752, 5.111, 11.01], [0.426, 6.096, 9.874], [7.291, 6.694, 8.292], [4.309, 4.074, 6.588], [5.416, 8.675, 15.29], [5.396, 9.062, 11.645], [3.362, 9.729, 8.098], [4.557, 2.524, 6.901], [8.149, 4.062, 5.291], [8.451, 0.153, 7.164], [8.473, 1.536, 8.033], [9.322, 8.245, 9.742], [3.95, 10.459, 9.398], [7.405, 5.312, 7.444], [1.384, 8.41, 8.999], [3.285, 7.091, 7.664], [7.002, 2.208, 8.102], [9.685, 7.836, 5.248], [10.103, 0.468, 12.376], [9.212, 2.632, 10.584], [7.881, 6.145, 9.736], [3.941, 5.094, 12.478], [8.889, 5.33, 12.16], [9.77, 6.445, 12.937], [5.406, 1.12, 13.573], [8.984, 1.409, 9.545], [5.074, 2.616, 13.025], [4.376, 4.826, 8.023], [4.05, 3.836, 13.548], [6.295, 5.457, 11.609], [4.882, 10.404, 12.539], [0.911, 4.588, 9.398], [0.984, 4.418, 7.779], [3.048, 0.998, 10.158], [8.058, 8.766, 15.525], [9.368, 2.627, 7.273], [7.853, 0.624, 16.655], [7.318, 6.586, 5.118], [1.026, 5.926, 5.522], [5.529, 4.662, 5.663], [1.584, 10.147, 18.452], [4.092, 6.727, 20.792], [6.579, 1.481, 22.551], [4.092, 10.227, 20.794], [6.856, 3.258, 18.521], [6.621, 6.728, 20.594], [1.374, 6.723, 20.615], [2.802, 4.969, 18.348], [6.578, 4.978, 22.548], [3.779, 1.473, 22.612], [8.148, 1.592, 18.88], [9.019, 8.475, 22.614], [1.333, 4.974, 22.571], [6.579, 8.484, 22.544], [9.348, 3.22, 20.8], [5.463, 6.568, 16.904], [7.053, 10.438, 18.601], [4.254, 8.422, 17.116], [8.207, 6.565, 16.985], [2.794, 6.972, 16.513], [4.486, 4.521, 14.935], [6.621, 10.234, 20.59], [2.63, 6.724, 22.195], [2.578, 3.165, 13.527], [1.658, 6.734, 18.445], [9.412, 4.976, 17.499], [10.466, 1.472, 21.094], [1.453, 2.895, 15.2], [7.872, 10.225, 22.179], [5.507, 1.467, 18.93], [1.375, 10.225, 20.614], [2.212, 8.246, 14.015], [5.416, 3.164, 17.079], [2.63, 3.223, 22.194], [5.41, 8.31, 18.888], [10.463, 4.972, 21.097], [5.489, 4.976, 18.888], [7.871, 6.725, 22.181], [2.63, 10.224, 22.195], [9.348, 10.223, 20.798], [9.706, 6.473, 14.574], [2.758, 8.406, 18.702], [6.623, 3.223, 20.592], [1.732, 3.194, 18.555], [2.786, 1.42, 18.692], [7.969, 8.651, 18.423], [7.871, 3.221, 22.181], [3.779, 8.474, 22.611], [5.21, 4.977, 21.075], [4.302, 4.862, 16.906], [6.784, 6.717, 18.498], [1.376, 3.218, 20.612], [4.094, 3.226, 20.796], [9.464, 8.297, 16.992], [4.246, 1.361, 17.177], [1.566, 4.951, 15.172], [5.209, 8.478, 21.073], [5.211, 1.477, 21.074], [2.002, 0.873, 14.918], [1.335, 8.476, 22.572], [9.017, 4.971, 22.612], [0.23, 8.355, 18.839], [10.464, 8.475, 21.097], [8.015, 4.988, 18.927], [0.256, 1.636, 18.862], [0.261, 6.552, 16.913], [1.335, 1.476, 22.572], [9.021, 1.471, 22.613], [10.125, 1.959, 15.413], [9.349, 6.724, 20.802], [3.778, 4.976, 22.61], [4.906, 0.998, 15.117], [0.365, 3.422, 17.098], [1.192, 10.492, 12.36], [9.155, 7.828, 12.354], [9.524, 1.656, 17.16], [6.72, 10.05, 15.412], [2.024, 5.042, 11.895], [3.156, 2.771, 9.932], [6.808, 7.184, 15.462], [5.627, 10.196, 17.16], [2.879, 2.925, 16.661], [0.429, 8.615, 15.582], [8.312, 3.325, 17.02], [1.21, 6.768, 14.939], [6.943, 0.579, 13.787], [0.278, 5.033, 19.023], [0.894, 6.285, 12.898], [1.195, 9.865, 14.271], [10.32, 10.33, 17.283], [9.831, 2.026, 11.983], [2.893, 0.462, 11.84]]}, "run_times": ["melt and quench of 2 cells with the learned potential PET-MAD, 64 runs (164 atoms): 1,994 to 6,087 s each on 4 vCPUs (AMD EPYC, Intel Xeon).", "r²SCAN relaxation, 128 runs (164 atoms): 133 to 857 s each on 16 vCPUs (AMD EPYC, Intel Xeon).", "HSE06 single point, 4 runs (164 atoms): 592 to 781 s each on 16 vCPUs (AMD EPYC, Intel Xeon)."]}